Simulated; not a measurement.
{"formula": "HgInPSe", "space_group": "R3m", "property": "surface energy and band edges", "of": {"face": "(0 1 -1 5)", "terminations": ["Hg, with Se at 0.15 Å beneath it as cut", "P, with In at 0.42 Å beneath it as cut"]}, "method": {"name": "r²SCAN+rVV10 on a slab", "program": "dft"}, "notes": ["The cut breaks 2.6 Hg–Se (2.70 Å), 2.6 In–P (2.55 Å) and 2.6 In–Se (2.62 Å) bonds per nm², for the two new faces together.", "The slab's two sides differ, so its energy and stress are their means, and any pair of numbers is in the order of the terminations.", "The slab is bare and stoichiometric. A learned potential (PET-OMat) chose its cut.", "The values leave out spin–orbit coupling.", "The remaining notes are on the crystal's structure and ground state.", "The ground state's two gaps alone don't show whether spin–orbit coupling has inverted the bands."], "caution": "Some of these results are doubtful; see the notes after them.", "values": {"mean_surface_energy_J_per_m2": null, "ionisation_energy_eV": null, "electron_affinity_eV": null}, "structure": {"cell": {"a": 4.213, "c": 21.064}, "sites": [["Hg", "3a", 0, 0, 0], ["In", "3a", 0, 0, 0.4868], ["P", "3a", 0, 0, 0.1171], ["Se", "3a", 0, 0, 0.6111]], "relaxed_in": "r²SCAN+rVV10", "starting_structure": "a calculated one, made by putting other elements into a structure from the Materials Project or the Crystallography Open Database and relaxing it with the learned potential PET-OMat", "slab": {"atoms": 32, "thickness_A": 22.1, "surface_cell": {"a": 4.21, "b": 9.52, "gamma": 77.2}}}, "ground_state": {"method": "r²SCAN+rVV10", "program": "dft", "energy_above_hull_meV_per_atom": 29, "magnetic_order": "none"}, "notes_on_the_results": {"notes": ["As cut, the slab seems to have an electric field inside, from a polar cut or from charge that passes between its sides, and it wasn't relaxed. Another termination of this face needn't have one. Such a field tilts a slab's levels, and makes its energy depend on its thickness. So its figures are unreliable, and none is given as a value.", "The remaining notes are on the crystal's structure and ground state.", "In r²SCAN+rVV10, a gap as narrow as this crystal's is often half the real one, or less."], "on_the_method": {"known_error": "None applies, since it gives no value."}}, "run_times": {"this_property": ["The learned potential PET-OMat, first guess at the structure, which DFT may not use (4 atoms): 19 s on 4 vCPUs (AMD EPYC).", "The learned potential PET-OMat, screening and relaxations of candidate slabs, 4 runs (at most 128 atoms): from 52 s (1 face) to 2.3 min (12 faces) on 16 vCPUs, summing to 5.3 min.", "r²SCAN+rVV10 relaxation in a fixed cell (28 atoms, 12 k-points, cell with vacuum, 7 steps): 5.9 min on 4 vCPUs (Intel Xeon Platinum 8488C).", "r²SCAN+rVV10 relaxation in a fixed cell (40 atoms, 12 k-points, cell with vacuum, 7 steps): 6 s on one H100 GPU.", "r²SCAN+rVV10 relaxation in a fixed cell, 3 runs (cell with vacuum): from 32 s (16 atoms, 18 k-points, 6 steps) to 70 s (24 atoms, 18 k-points, 6 steps) on 16 vCPUs (AMD EPYC), summing to 2.9 min.", "r²SCAN+rVV10 single point, 14 runs: from 14 s (4 atoms, 256 k-points) to 6.1 min (32 atoms, 78 k-points, cell with vacuum) on 4 vCPUs, summing to 27 min.", "r²SCAN+rVV10 single point, 9 runs: from 18 s (16 atoms, 15 k-points, cell with vacuum) to 5.2 min (48 atoms, 56 k-points, cell with vacuum) on 16 vCPUs (AMD EPYC), summing to 15 min.", "r²SCAN+rVV10 single point, 2 runs (cell with vacuum): 6 s (40 atoms, 65 k-points) and 6 s (24 atoms, 104 k-points) on one H100 GPU.", "r²SCAN+rVV10 single point with band energies (40 atoms, 16 k-points, bands at 20 k-points, cell with vacuum): 55 s on 16 vCPUs (AMD EPYC).", "r²SCAN+rVV10 single point with band energies (4 atoms, 196 k-points, bands at 1 k-point): 12 s on 4 vCPUs (Intel Xeon Platinum 8259CL).", "HSE06 single point (4 atoms, 196 k-points): 15 s on 16 vCPUs (AMD EPYC).", "HSE06 single point with band energies (4 atoms, 196 k-points, bands at 3 k-points): 71 s on 16 vCPUs (Intel Xeon).", "HSE06 single point, 2 runs (cell with vacuum): 10 min (16 atoms, 15 k-points) and 14 min (28 atoms, 9 k-points) on 16 vCPUs (AMD EPYC).", "Together these used 15 vCPU-hours and 18 s of an H100.", "These runs were for 6 cuts of its faces together."]}}